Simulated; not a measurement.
{"formula": "ZnSeO3", "space_group": "Pnma", "property": "point defect", "of": {"defect": "Li on Zn's site"}, "method": {"name": "r²SCAN supercell at one k-point, searched from several starting structures in PBEsol, corrected for its size, and set against HSE06's band edges", "program": "VASP 6.6.1, with our DFT code for the band edges and the permittivity, and pydefect 0.10.1 for the correction", "known_error": "Twenty-four acceptors' levels were 0.26 eV from measured ones on average, and mostly too deep, and localised holes were up to 0.8 eV too deep; formation energies were 0.5 eV off for Schottky and Frenkel pairs, nearly all in halides, and a like calculation of neutral oxygen vacancies was 0.8 eV off."}, "notes": ["Charges from +3 to −1 were calculated, in a supercell of 80 atoms whose images lie 10.1 Å apart. There, at one mean-value k-point, away from Γ, VASP relaxed 15 defect structures with PBEsol, and then, with r²SCAN, the best at each charge that the defect held. A relaxation stops, often at its first step in the second functional, once it is predicted to gain under 4 meV more in the first or 8 meV in the second, and that gain is counted. One that runs out of steps may have up to 50 meV left. The size correction (after Kumagai and Oba) uses a static permittivity of 10 to 21 by axis.", "The remaining notes are on the crystal's structure and ground state.", "A real form can lie above another if it is made at high pressure or temperature. DFT can also misrank two forms, as r²SCAN puts rutile above anatase, and hcp Co above bcc.", "The gap in r²SCAN is typically 20 to 30% too narrow, by our tests."], "caution": "Some of these results are doubtful; see the notes after them.", "structure": {"cell": {"a": 5.929, "b": 7.661, "c": 5.046}, "sites": [["Zn", "4a", 0, 0, 0], ["Se", "4c", 0.0271, 0.25, 0.484], ["O", "4c", 0.0743, 0.25, 0.8203], ["O", "8d", 0.1878, 0.0777, 0.3679]], "relaxed_in": "r²SCAN", "starting_structure": "a calculated one from the Materials Project"}, "values": {"host_band_gap_eV": 5.18, "stable_charges": [0, -1], "further_charges_may_be_stable": true, "transition_levels": [{"charges": "0/-1", "above_valence_band_eV": 0.81, "below_conduction_band_eV": 4.37, "kind": "hole localised at the defect"}], "formation_energy_with_fermi_level_at_valence_band_top_eV": {"+1": 1.94, "0": 1.35, "-1": 2.16}, "formation_energy_with_fermi_level_in_mid_gap_eV": -0.43, "growth_for_these_energies": {"favours_the_defect": "most", "chemical_potentials_from_elements_at_0_K_eV": {"Li": -3.35, "Zn": -2.25}, "in_equilibrium_with": ["O₂ gas at 1000 K and 1 bar", "solid Zn₂Se₃O₈ (structure by analogy)", "solid Li₂SeO₃ (structure by analogy)"]}, "unpaired_electrons": {"0": 1, "-1": 0}}, "ground_state": {"method": "r²SCAN", "program": "our DFT code", "energy_above_hull_meV_per_atom": 44, "magnetic_order": "none"}, "notes_on_the_results": {"notes": ["Aligned by the mean electrostatic potential, HSE06's valence-band top lies 0.59 eV below r²SCAN's, and its conduction-band bottom 0.41 eV above r²SCAN's, whose gap is 4.18 eV with the supercell's settings. Unless it is said below, a deep level stays put while those edges move, so its depth changes by that edge's shift.", "At the level (0/−1) the hole is localised on and around one Se (one with 3 O neighbours). Its energy is taken from the orbital that it empties, in the distorted cell with that orbital filled, since r²SCAN would spread it out, and moves with the valence-band top from r²SCAN to HSE06. In our tests holes that spread this far over their neighbours came out 0.2 to 0.3 eV too deep in a cell of the usual size. It isn't known whether the defect can turn positive, since no starting structure put a second hole into the first one's distortion.", "At a charge of −1, it has 6 O at 2.09 to 2.35 Å, where Zn had 6 O at 2.06 to 2.25 Å. At a charge of 0 the defect has the localised hole. 27% of its orbital is on one Se, with 50% in all on three O nearby. The Se's 3 bonds to O, of 1.70 to 1.75 Å, shorten by between 0.03 and 0.06 Å. Farther out, one Li at 3.21 Å moves most, by 0.17 Å.", "At a charge of +1 it or the atoms near it can rearrange, but the best such structure that was found misses being stable by 0.59 eV where it comes nearest: it has 5 O at 1.95 to 2.19 Å, where Zn had 6 O at 2.06 to 2.25 Å (of which 1 O is now 2.54 Å away), and lies 0.3 Å off the site, and 2 O atoms have moved 0.6 to 0.8 Å off their sites, and two O have formed a bond of 1.47 Å.", "The following capture's numbers are only for information, and aren't settled, since the carrier is loosely trapped, and in GaN such a one's emission came out 0.8 eV too low. At a charge of 0 the defect can capture an electron from the conduction-band bottom, which frees 4.37 eV. The atoms then move, by 2.4 amu^½ Å in mass-weighted distance, and give 0.90 eV to phonons, so the emission peaks at 3.47 eV. Of that relaxation, 0.33 eV is the correction for the cell's size, mostly for the ions' polarisation beyond it. The motion and its forces are only those within the cell. By the forces that set off that motion, the phonons' mean energy is 69 meV, and so the Huang–Rhys factor is 13. That makes the band 0.59 eV wide at half its height in the cold, and 0.63 eV at 300 K. The two states' parabolas cross 3.3 eV up, which is the classical barrier to capture without light. Any error in HSE06's gap passes into these energies.", "These further numbers aren't settled. A state at a charge of +2 isn't counted, since this method can't put a further, loosely held hole on the same footing as the trapped first one. If it is counted, then by r²SCAN's own states, at +3, +2, +1 and −1, without the trapped one, (+2/−1) lies 0.31 eV above the valence-band top.", "By this method a hole also traps itself in the perfect crystal, by 0.47 eV, so no more than the rest of its depth binds it to the defect.", "O₂ is taken as no richer than at 1000 K and 1 bar, and all else is at 0 K. With the Fermi level less than 3.02 eV below the conduction-band bottom its energy is below zero, so it would form until it had pushed the Fermi level back.", "Only the nearest neighbours are listed, so longer bonds may be left out. HSE06 often makes so wide a gap too narrow, by a few tenths of an eV or, in the widest, by over 2 eV, so levels may lie further from one edge or both than is given, and one just inside the true gap may be missed. The edges' error also passes into the formation energies of charged states, and of those with a shallow or localised carrier.", "The remaining notes are on the crystal's structure and ground state.", "The crystal lies 44 meV per atom above another structure of this formula, a measured one (COD 9017370) in space group Pbca."]}, "run_times": {"this_property": ["Our DFT code, r²SCAN single point (20 atoms, 54 k-points): 9 s on 4 vCPUs (Intel Xeon 6975P-C).", "Our DFT code, HSE06 single point with band energies (20 atoms, 24 k-points, bands at 3 k-points): 77 s on 16 vCPUs (Intel Xeon).", "Our DFT code, r²SCAN single point with band energies (20 atoms, 96 k-points, bands at 4 k-points): 12 s on 4 vCPUs (Intel Xeon).", "Our DFT code, r²SCAN DFPT Γ-point phonons, permittivity and Born charges with their ground state (20 atoms, 54 k-points, further k-points of its own for the field's response): 56 s on 16 vCPUs (AMD EPYC).", "pydefect, finite-size charge corrections, 24 runs: 2 to 3 s each on 4 vCPUs (AMD EPYC), summing to 63 s.", "Its runs, timed or not, include those on the perfect crystal, and any on an element, but not those behind its hull of competing phases."]}}